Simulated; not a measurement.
{"formula": "AgP2", "space_group": "C2/m", "property": "optical response and colour of a metal", "method": {"name": "r²SCAN", "program": "dft", "known_error": "In our tests on 21 metals, its reflectance near 633 nm missed the measured one by 4 percentage points in the median, but by 19 to 28 in copper, TiN and AuAl₂, and in an earlier test by 38 in VN."}, "notes": ["The spectrum is that of independent particles, without local fields or spin–orbit coupling. The free electrons' damping isn't calculated, but taken as 0.1 eV. The transitions between bands are smeared by 0.1 eV, and their lifetimes, which would smooth peaks and dips, are left out.", "A reflectance is a flat surface's at normal incidence, and the colour is that of its mirror reflection in daylight. They and ε are means over polarisations. The film is free-standing and has that mean ε, and the sunlight is AM1.5G. The sphere is far smaller than the wavelength, and a value for a range is a mean over photon energy.", "r²SCAN puts the filled d bands of Ag too high, so any transitions from them begin too low, in a true metal by some tenths of an eV."], "caution": "Some of these results are doubtful; see the notes after them.", "values": {"unscreened_plasma_energy_of_free_electrons_eV": null, "polarisation_of_plasmon_and_onset": "none, as they are those of the mean ε", "lowest_plasmon_eV": null, "interband_onset_eV": 1.13, "reflectance_percent": {"450 nm": 49, "550 nm": 48, "633 nm": 47, "650 nm": 47}, "permittivity_at_633_nm": {"ε1": 21, "ε2": 15}, "interband_ε2": {"0.5 eV": 0.0, "0.75 eV": 0.0, "1 eV": 0.37, "1.25 eV": 2.3, "1.5 eV": 7.6, "2 eV": 16, "3 eV": 20, "5 eV": 12}, "colour_CIELAB": {"L*": 75, "a*": 0, "b*": -1, "C*": 1}, "sunlight_absorbed_by_an_opaque_piece_percent": 55, "daylight_through_a_10_nm_film_percent": 22, "width_of_hyperbolic_range_eV": 0.0, "absorption_of_a_small_sphere_in_water_um2_per_um3": {"400 to 700 nm": 7.1, "700 to 1350 nm": 0.98}, "mean_interband_ε2_from_800_to_2500_nm": 1.8}, "structure": {"cell": {"a": 13.272, "b": 3.296, "c": 5.027, "beta": 95.62}, "sites": [["Ag", "4i", 0.1727, 0, 0.3491], ["P", "4i", 0.1323, 0, 0.8346], ["P", "4i", 0.4814, 0, 0.2106]], "relaxed_in": "r²SCAN", "starting_structure": "a calculated one from the Alexandria database"}, "ground_state": {"method": "r²SCAN", "program": "dft", "energy_above_hull_meV_per_atom": 84, "magnetic_order": "none"}, "notes_on_the_results": {"notes": ["In this method it is a semimetal, whose few free carriers depend on how the Fermi level is smeared. Their plasma energy comes out about 1.1 eV (1.3 at 36° from a, 1.0 at 42° from c and 0.9 along b), which is too rough to count as a value, and the plasmon gets none either.", "Up to 8 eV, the mean ε₂ of the transitions between bands has a local peak of 20 at 2.8 eV. It first reaches 1 at 1.13 eV.", "At 633 nm, depending on the polarisation, the reflectance runs from 44 to 51%, a contrast of 7 points.", "The absorption of a small sphere of it in water has no strong, clear peak between 0.5 and 5 eV, but rises to 41 μm² per μm³ by 5 eV. The sphere's plasmon needs ε₁ near −3.5 and a small ε₂.", "From 2.96 eV to 5.75 eV, ε₁ is negative for one polarisation and positive for another, and that is the widest of several such stretches. But to count as hyperbolic it has to be larger in size than ε₂ in both, and no such range is 0.05 eV wide. Within that stretch it comes nearest at 5.02 eV, where ε is −3.3 + 16i along b and 2.2 + 11i along a.", "The remaining notes are on the crystal's structure and ground state.", "Another structure of this formula, a measured one (COD 1509504) in space group P2_1/c, lies 83 meV per atom below the crystal."]}, "run_times": {"this_property": ["r²SCAN single point with independent-particle optics (6 atoms, 588 k-points, 63 bands, k·p interpolation between the k-points): 65 s on 4 vCPUs (Intel Xeon)."]}}